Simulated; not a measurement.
{"formula": "La3NiRh8", "space_group": "R-3m", "property": "magnetic moments under pressure", "method": {"name": "r²SCAN, from cells of slightly less and more volume with the shape and atoms relaxed, at 0 K", "program": "dft", "known_error": "In our tests of r²SCAN on three strongly magnetic metals, the net moment's fall with pressure was within 12% of the measured one in two of them, but three times too small in YFe₂, and in 29 crystals whose d ln m/d ln V was 1 or more, another meta-GGA found no magnetic order in half, and typically differed by a factor of two in the rest."}, "caution": "The crystal's structure or ground state is in some doubt; see the notes after the results.", "structure": {"cell": {"a": 5.337, "c": 25.917}, "sites": [["La", "3a", 0, 0, 0], ["La", "6c", 0, 0, 0.1388], ["Ni", "3b", 0, 0, 0.5], ["Rh", "6c", 0, 0, 0.332], ["Rh", "18h", 0.1654, 0.8346, 0.4163]], "relaxed_in": "r²SCAN", "starting_structure": "a calculated one from the Open Quantum Materials Database"}, "values": {"log_moment_slope_with_log_volume": 11.9, "hydrostatic_bulk_modulus_GPa": 149}, "ground_state": {"method": "r²SCAN", "program": "dft", "energy_above_hull_meV_per_atom": 31, "magnetic_order": "antiferromagnetic"}, "notes_on_the_results": {"notes": ["With 2% less and more volume (steps of 0.02 in ln V), and the shape and atoms relaxed, in the same magnetic order, the pressure changes by +3.11 and −2.84 GPa, which is a bulk modulus of 149 GPa. Each 1% of volume changes a by 0.32% and c by 0.36%.", "The integral of the spin density's size, which is 0.10 μB per atom, changes by −28.27% when squeezed and by +19.43% when stretched, so d ln m/d ln V is 11.92.", "The remaining notes are on the crystal's structure and ground state.", "Only some starts reach its moments, and DFT often gives such a metal moments that the real one lacks, so this one's may not be real."]}, "run_times": {"this_property": ["r²SCAN relaxation in a fixed cell, 11 runs (24 atoms, 240 k-points, spin-polarised): from 86 s (3 steps) to 6.5 min (4 steps) on 16 vCPUs, summing to 45 min."]}}